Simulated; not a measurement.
{"formula": "La8Fe2Co", "space_group": "P-1", "property": "altermagnetism and spin splitting", "method": {"name": "r²SCAN", "program": "dft", "known_error": "Its classing of a given order agreed with a second analysis for all 137 antiferromagnets in our tests, so it is as sure as the calculated order and structure."}, "notes": ["The remaining notes are on the crystal's structure and ground state.", "r²SCAN puts the magnetic metals Cr, Fe and Co too low in energy beside many of their compounds, so one that has been made can seem unstable, most of all where that element is among its competing phases."], "caution": "The crystal's structure or ground state is in some doubt; see the notes after the results.", "structure": {"cell": {"a": 4.159, "b": 7.811, "c": 10.542, "alpha": 85.78, "beta": 88.06, "gamma": 83.11}, "sites": [["La", "2i", 0.0051, 0.0608, 0.724], ["La", "2i", 0.0526, 0.5157, 0.7811], ["La", "2i", 0.374, 0.2959, 0.4941], ["La", "2i", 0.4661, 0.7758, -0.0013], ["Fe", "2i", 0.3567, 0.6654, 0.3239], ["Co", "1a", 0, 0, 0]], "relaxed_in": "r²SCAN", "starting_structure": "a calculated one from the Alexandria database"}, "values": {"is_altermagnet": false, "largest_spin_moment_within_a_sphere_μB": 0.28}, "ground_state": {"method": "r²SCAN", "program": "dft", "energy_above_hull_meV_per_atom": 189, "magnetic_order": "antiferromagnetic", "kind_of_order_is_decided_in_this_method": false}, "notes_on_the_results": {"notes": ["In the calculated order, spins are parallel out to 6.95 Å, and opposed in all of the Fe–Fe pairs at 7.49 Å and in none at 7.81 Å. The real crystal's pattern can be another.", "It isn't an altermagnet, since a translation takes one spin's atoms to the other's, which makes the two spins' bands the same at every k-point. None of the orders that were searched is one.", "The remaining notes are on the crystal's structure and ground state.", "The magnetic order is undecided, since the lowest states are too close to rank with confidence. DFT often gives a metal weak moments that the real one lacks, so this one's may not be real."]}}